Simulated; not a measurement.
{"formula": "BaMgGeS4", "space_group": "P2_1/m", "property": "electric field gradients and quadrupole couplings", "method": {"name": "r²SCAN+rVV10", "program": "dft", "known_error": "In our tests on 74 crystals, 83 quadrupole couplings of various elements lay typically 10% from the measured ones, and within 25% four times in five, though small ones can be far off."}, "notes": ["The gradients are for atoms at rest. Vzz is the tensor's principal value of largest size. A coupling is the size of eQVzz/h, for the isotope's tabulated quadrupole moment Q (Stone, IAEA, INDC(NDS)-0833, 2021). A site's number counts its element's sites in the structure's order.", "The remaining notes are on the crystal's structure and ground state.", "The gap in r²SCAN+rVV10 is typically 20 to 30% too narrow, by our tests."], "caution": "Some of these results are doubtful; see the notes after them.", "values": {"sites": {"Ba": {"Vzz_1e21_V_per_m2": -4.07, "asymmetry": 0.38, "isotope": "137Ba", "quadrupole_coupling_size_MHz": 23.2, "highest_NQR_line_MHz": 11.9}, "Mg": {"Vzz_1e21_V_per_m2": -1.08, "asymmetry": 0.78, "Vzz_axis": "at 21° to its shortest bond (to S)", "isotope": "25Mg", "quadrupole_coupling_size_MHz": 5.19, "highest_NQR_line_MHz": 1.42}, "Ge": {"Vzz_1e21_V_per_m2": -3.95, "asymmetry": 0.91, "isotope": "73Ge", "quadrupole_coupling_size_MHz": 18.7, "highest_NQR_line_MHz": 2.9}, "S1": {"Vzz_1e21_V_per_m2": 16.2, "asymmetry": 0.53, "isotope": "33S", "quadrupole_coupling_size_MHz": 27.2, "highest_NQR_line_MHz": 14.2}, "S2": {"Vzz_1e21_V_per_m2": 14.3, "asymmetry": 0.08, "isotope": "33S", "quadrupole_coupling_size_MHz": 23.9, "highest_NQR_line_MHz": 12.0}, "S3": {"Vzz_1e21_V_per_m2": 12.2, "asymmetry": 0.12, "isotope": "33S", "quadrupole_coupling_size_MHz": 20.4, "highest_NQR_line_MHz": 10.2}}}, "structure": {"cell": {"a": 6.119, "b": 6.819, "c": 8.376, "beta": 105.5}, "sites": [["Ba", "2e", 0.2375, 0.25, 0.0604], ["Mg", "2e", 0.1613, 0.25, 0.5135], ["Ge", "2e", 0.7696, 0.25, 0.6802], ["S", "2e", 0.5223, 0.25, 0.4395], ["S", "2e", 0.6609, 0.25, 0.9086], ["S", "4f", 0.0261, 0.0074, 0.7102]], "relaxed_in": "r²SCAN+rVV10", "starting_structure": "a calculated one from the Alexandria database"}, "ground_state": {"method": "r²SCAN+rVV10", "program": "dft", "energy_above_hull_meV_per_atom": 84, "magnetic_order": "none"}, "notes_on_the_results": {"notes": ["Where the asymmetry is near 1, Vzz's sign and axis say little.", "The remaining notes are on the crystal's structure and ground state.", "Another structure of this formula, one built by analogy with a form of BaCdGeS₄, in space group Fdd2, lies 74 meV per atom below the crystal."]}, "run_times": {"this_property": ["r²SCAN+rVV10 single point with electric field gradients (14 atoms, 120 k-points): 9 s on 16 vCPUs (AMD EPYC)."]}}